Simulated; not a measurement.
{"title": "H* + H* → H₂(g), at facing atoms of two dimer rows (Si–H and Ge–H) on Si(001)-2×1", "sort": "recombinative desorption", "process": "epitaxy on Si from the vapour, or its doping, pretreatment or contamination", "equation": "H* + H* → H₂(g)", "surface": "Si(001)-2×1: rows of dimers, eight to a cell. It is clean but for the reacting site. The site is facing atoms of two dimer rows (Si and Ge), which each bear H. In the equation, * marks a group on the surface.", "series": [{"series": "recombinative desorption, as the site changes (reaction: H* + H* → H₂(g); crystal: Si; face: (001)-2×1; cover of the other sites: none; site's atoms: Si and Ge)", "what_changes": "the site", "here": "at facing atoms of two dimer rows (Si–H and Ge–H)"}, {"series": "recombinative desorption, as the site's atoms change (reaction: H* + H* → H₂(g); crystal: Si; face: (001)-2×1; cover of the other sites: none; site: facing atoms of two dimer rows)", "what_changes": "the site's atoms", "here": "at facing atoms of two dimer rows (Si–H and Ge–H)"}, {"series": "recombinative desorption, as the reaction changes (crystal: Si; face: (001)-2×1; cover of the other sites: none; site: facing atoms of two dimer rows; site's atoms: Si and Ge)", "what_changes": "the reaction", "here": "H* + H* → H₂(g), at facing atoms of two dimer rows (Si–H and Ge–H)"}, {"series": "recombinative desorption, as the cover of the other sites changes (reaction: H* + H* → H₂(g); crystal: Si; face: (001)-2×1; at facing atoms of two dimer rows (Si–H and Ge–H))", "what_changes": "the cover of the other sites", "here": "none"}], "method": {"slab": "The slab has 7 atomic layers, and was built at the bulk's r²SCAN+rVV10 lattice constants. Its lowest two layers are held, as is the underside's ending of H. The top's reconstruction and cover were chosen, and weren't tested against others. For this record DFT relaxed all but the 64 held atoms of the slab's 146 (GeSi₁₁₁H₃₄), in a periodic cell of 15.37 by 15.37 Å at 90° (2.36 nm²) that is 25 Å high.", "dft": "Plane-wave PAW DFT in our DFT code, with a cutoff of 510 eV (around which the plane waves fade out), the single k-point (0.25, 0.25), Gaussian smearing of 0.02 eV and a dipole correction. Each gas is one molecule in a box, at the same cutoff. Structures were converged on r²SCAN+rVV10's own forces, to 0.03 eV/Å unless a doubt says otherwise, by our optimiser, in which a learned potential only chooses the next point. Each energy is then a single point with a search for lower electronic states, magnetic ones included. The values in HSE06-D3(BJ), rev-vdW-DF2 and RPBE are such single points on r²SCAN+rVV10's structures, and not those methods' own minima or saddles. RPBE has no dispersion term, so can put a state that dispersion binds, as it does a large adsorbed molecule, far too high.", "search": "Paths were searched with the potential PET-MAD (PET-MAD-S 1.6, learned from r²SCAN without spin), with D3(BJ) added. From 1 choice of reacting atoms it relaxed 95 poses with the bonds half made, tried to climb from 1 of them to saddles, and drove the bonds from 10 other starts, and found 11 paths, repeats included. One of the lowest paths was then tried in DFT. Each saddle has a negative curvature in DFT, and was followed down on both sides. A lower path, or another reaction altogether, may exist.", "zero_point_terms": "They are harmonic, from the vibrations of 10 atoms at and around the reacting bonds, with all the others held. Each is for r²SCAN+rVV10's own states, and needn't suit a method whose value is between others."}, "known_errors": ["This sort of step missed our check against measurements. Against 6 measured barriers to the desorption of H₂ from Si, Ge and diamond, and of HCl and HBr from Ge, with zero-point terms added and the lowest of our mechanisms for each, r²SCAN+rVV10 was off by 0.33 eV on average (15% of their mean size), and too high in 4. On the same structures the error was 0.34 eV (15%) in HSE06-D3(BJ), 0.43 eV (19%) in rev-vdW-DF2, 0.49 eV (21%) in RPBE. Of 8 differences over 0.3 eV between those cases, r²SCAN+rVV10 had the right sign in 8, and was off by 0.63 eV (39%) on average. Most of the references rest on desorption peaks with an assumed prefactor, and are uncertain by about 15%. The largest misses, on diamond, are each for one mechanism. ", "In 94 random steps of this kind, a second search with two to four times the tries found a path more than 0.1 eV lower, or one with no barrier, in 6, where barriers averaged 1.0 eV. Six slower ones hadn't ended, and neither search can find a mechanism that wasn't among its routes.", "On our structures, mostly of non-metals, VASP's single points repeated 133 of r²SCAN+rVV10's barriers to 0.008 eV on average (1% of their mean size), and 159 reaction energies to 0.012 eV (1%). A finer k-mesh moved such values by under 0.01 eV on average (under 1%), and by 0.17 eV at most.", "Energies are electronic ones, extrapolated to no smearing, with no zero-point, thermal or entropy terms and no spin–orbit coupling. They hold for this slab and coverage, and the slab's size wasn't varied for this case."], "doubts": ["Some of these results are doubtful; see the notes after them."], "reacting_bonds": {"site_and_mechanism": "the two groups join and leave", "bonds_to_form": ["H145–H146"], "bonds_to_break": ["Si11–H145", "Ge10–H146"]}, "outcome": "One saddle was found on the path.", "values": [{"quantity": "barrier", "definition": "The energy of the saddle less that of the surface before the step.", "eV": {"r²SCAN+rVV10": 2.26, "HSE06-D3(BJ)": 2.28, "rev-vdW-DF2": 1.95, "RPBE": 2.03}, "agreement": "The slab's 3 methods with dispersion span 0.33 eV, or 15% of r²SCAN+rVV10's value.", "zero_point_term_to_add_eV": {"r²SCAN+rVV10": -0.15}}, {"quantity": "reverse barrier", "definition": "The energy of the saddle less that of the path's end.", "eV": {"r²SCAN+rVV10": 0.42, "HSE06-D3(BJ)": 0.46, "rev-vdW-DF2": 0.33, "RPBE": 0.41}, "agreement": "The slab's 3 methods with dispersion span 0.13 eV, or 31% of r²SCAN+rVV10's value.", "zero_point_term_to_add_eV": {"r²SCAN+rVV10": -0.04}}, {"quantity": "reaction energy", "definition": "The energy of the products apart less that of the surface before the step. It's negative where the step releases energy. The surface after is the lowest of 3 relaxed forms.", "eV": {"r²SCAN+rVV10": 1.48, "HSE06-D3(BJ)": 1.37, "rev-vdW-DF2": 0.94, "RPBE": 0.79}, "agreement": "The slab's 3 methods with dispersion agree on the sign, and span 0.54 eV, or 36% of r²SCAN+rVV10's value. RPBE, without dispersion, has the same sign as r²SCAN+rVV10.", "zero_point_term_to_add_eV": {"r²SCAN+rVV10": -0.15}}, {"quantity": "reaction energy before anything leaves", "definition": "The energy of the path's end less that of the surface before the step.", "eV": {"r²SCAN+rVV10": 1.84, "HSE06-D3(BJ)": 1.82}, "zero_point_term_to_add_eV": {"r²SCAN+rVV10": -0.11}}, {"quantity": "desorption energy of what leaves", "definition": "The energy of the products apart less that of the path's end. It includes the surface's relaxation afterwards, and no barrier to it was searched for.", "eV": {"r²SCAN+rVV10": -0.37, "HSE06-D3(BJ)": -0.45}, "zero_point_term_to_add_eV": {"r²SCAN+rVV10": -0.04}}], "rate_constants": {"about": "log₁₀ of rates in s⁻¹ over one saddle at one site, by harmonic transition-state theory. Each takes its method's energies, and r²SCAN+rVV10's quantum vibrations of the atoms that the zero-point terms cover, with those under 50 cm⁻¹ raised to that. The spread is that of the methods with dispersion. It isn't the whole error, since tunnelling, other paths, anharmonic motion and the other atoms' entropy are left out. None is given where a barrier is too low for the theory, or from a molecule that the method binds by under 3kT. They haven't been checked against measurements, and aren't rates of growth or etching.", "tables": [{"of": "From the surface before the step over the saddle.", "rates": [{"celsius": 400, "log10_per_second": {"r²SCAN+rVV10": -2.6, "HSE06-D3(BJ)": -2.8, "rev-vdW-DF2": -0.3, "RPBE": -0.9}, "spread_in_decades": 2.5}, {"celsius": 600, "log10_per_second": {"r²SCAN+rVV10": 1.1, "HSE06-D3(BJ)": 1.0, "rev-vdW-DF2": 2.9, "RPBE": 2.4}, "spread_in_decades": 1.9}, {"celsius": 800, "log10_per_second": {"r²SCAN+rVV10": 3.4, "HSE06-D3(BJ)": 3.3, "rev-vdW-DF2": 4.9, "RPBE": 4.5}, "spread_in_decades": 1.6}, {"celsius": 1000, "log10_per_second": {"r²SCAN+rVV10": 5.0, "HSE06-D3(BJ)": 5.0, "rev-vdW-DF2": 6.2, "RPBE": 5.9}, "spread_in_decades": 1.2}]}]}, "notes": ["HSE06-D3(BJ)'s values are less sure, since the program warned of the surface before the step, the saddle, the path's end and the surface after the step (dispersion reference change)."], "states": {"about": "All of these are r²SCAN+rVV10's, unless a key names another method. An atom's number is its place in the cell, and a bonded neighbour is any atom within about 1.3 times the sum of the covalent radii, which at a saddle can be a mere contact. Energies count from the surface before the step, with any arriving gas far away. An imaginary wavenumber is from DFT's curvature along a direction that the optimiser's model gave, so its size is a lower limit. Stiff vibrations are the harmonic ones above 1300 cm⁻¹, of the atoms around the reacting bonds alone. Bader's charges are left out where their basins were doubtful, and on a slab with covalent bonds between like atoms, where their signs can mislead. Löwdin's are on another scale, and are too positive by the electrons that their orbitals miss, as their mean shows. Atoms' moments are Hirshfeld's. A slab's gap and edges are those of the whole thin slab at its k-points, surface states and underside included, so they aren't the material's own. Those points omit Γ, so they can overstate even the slab's gap, and serve only to compare states. Where a molecule has no bound empty level, its LUMO is a state of its box. The dipole is the whole cell's, and is positive where its positive end is on top.", "in_order": [{"state": "the surface before the step", "is": "a minimum", "energy_eV": 0.0, "lengths_Å": {"H145–H146": 4.2, "Si11–H145": 1.49, "Ge10–H146": 1.54}, "stiff_vibrations_per_cm": [2066, 2172], "bonded_neighbours_Å": {"Ge10": "H146 1.54, Si22 2.40, Si26 2.40, Si9 2.44", "Si11": "H145 1.49, Si23 2.36, Si27 2.36, Si12 2.38", "H145": "Si11 1.49", "H146": "Ge10 1.54"}, "loewdin_charges_e": {"Ge10": 0.04, "Si11": 0.19, "H145": -0.04, "H146": -0.01, "mean of all atoms": 0.04}, "moments_muB": {"cell": 0.0, "Si12": -0.58, "Si9": 0.57}, "gap_eV": {"r²SCAN+rVV10": 0.61, "HSE06-D3(BJ)": 0.94}, "band_edges_from_the_vacuum_eV": {"r²SCAN+rVV10": {"highest_filled": -5.17, "lowest_empty": -4.56}, "HSE06-D3(BJ)": {"highest_filled": -5.32, "lowest_empty": -4.38}}, "dipole_e_Å": -0.22}, {"state": "the path's start", "is": "a minimum", "energy_eV": 0.0, "lengths_Å": {"H145–H146": 4.2, "Si11–H145": 1.49, "Ge10–H146": 1.54}}, {"state": "the saddle", "is": "a saddle", "energy_eV": 2.26, "lengths_Å": {"H145–H146": 0.99, "Si11–H145": 1.94, "Ge10–H146": 2.0}, "angles_deg": {"Si11–H145–H146": 155, "Ge10–H146–H145": 154}, "imaginary_wavenumber_per_cm": 574, "bonded_neighbours_Å": {"Ge10": "Si22 2.39, Si26 2.39, Si9 2.59", "Si11": "Si23 2.34, Si27 2.34, Si12 2.47", "H145": "H146 0.99", "H146": "H145 0.99"}, "loewdin_charges_e": {"Ge10": 0.03, "Si11": 0.08, "H145": 0.0, "H146": 0.0, "mean of all atoms": 0.04}, "moments_muB": {"cell": 2.0, "Si12": 0.59, "Si9": 0.57}, "gap_eV": {"r²SCAN+rVV10": 0.56, "HSE06-D3(BJ)": 0.88}, "dipole_e_Å": -0.22}, {"state": "the path's end", "is": "a minimum", "energy_eV": 1.84, "lengths_Å": {"H145–H146": 0.74, "Si11–H145": 3.56, "Ge10–H146": 3.91}, "stiff_vibrations_per_cm": [4362], "bonded_neighbours_Å": {"Ge10": "Si9 2.38, Si22 2.39, Si26 2.39", "Si11": "Si12 2.31, Si27 2.34, Si23 2.34", "H145": "H146 0.74", "H146": "H145 0.74"}, "loewdin_charges_e": {"Ge10": -0.04, "Si11": 0.04, "H145": 0.03, "H146": 0.03, "mean of all atoms": 0.04}, "moments_muB": {"cell": 0.0, "Si9": -0.48, "Ge10": 0.46, "Si12": -0.45, "Si11": 0.44}, "gap_eV": {"r²SCAN+rVV10": 0.51}, "dipole_e_Å": -0.25}, {"state": "the surface after the step", "is": "a minimum", "bonded_neighbours_Å": {"Ge10": "Si9 2.45, Si22 2.47, Si26 2.47", "Si11": "Si27 2.33, Si23 2.33, Si12 2.34"}, "loewdin_charges_e": {"Ge10": -0.16, "Si11": 0.24, "mean of all atoms": 0.04}, "gap_eV": {"r²SCAN+rVV10": 0.59, "HSE06-D3(BJ)": 0.97}, "band_edges_from_the_vacuum_eV": {"r²SCAN+rVV10": {"highest_filled": -5.34, "lowest_empty": -4.74}, "HSE06-D3(BJ)": {"highest_filled": -5.5, "lowest_empty": -4.53}}, "dipole_e_Å": -0.3}, {"state": "the leaving gas", "is": "a molecule of H₂", "lengths_Å": {"H145–H146": 0.74}, "stiff_vibrations_per_cm": [4432], "bonded_neighbours_Å": {"H145": "H146 0.74", "H146": "H145 0.74"}, "loewdin_charges_e": {"H145": 0.04, "H146": 0.04, "mean of all atoms": 0.04}, "homo_lumo_gap_eV": {"r²SCAN+rVV10": 10.91, "HSE06-D3(BJ)": 11.49}}]}, "structures": {"about": "Positions in Å of the reacting groups and the atoms that hold them, with the vacuum along +z. The slab is periodic in its plane, so two bonded atoms may be printed a cell apart. The minima and saddles are r²SCAN+rVV10's.", "the path's start": "Si9 0.79 7.69 14.96; Ge10 3.23 7.69 15.00; Si11 8.48 7.69 14.99; Si12 10.86 7.69 14.90; Si22 3.74 5.68 13.80; Si23 7.79 5.80 13.75; Si26 3.74 9.70 13.80; Si27 7.79 9.58 13.75; H145 7.92 7.69 16.38; H146 3.72 7.69 16.46", "the saddle": "Si9 1.02 7.69 15.06; Ge10 3.61 7.69 14.92; Si11 8.14 7.69 14.97; Si12 10.61 7.69 14.99; Si22 3.78 5.63 13.72; Si23 7.76 5.77 13.68; Si26 3.78 9.75 13.72; Si27 7.76 9.60 13.68; H145 6.39 7.69 15.80; H146 5.40 7.69 15.80", "the path's end": "Si9 0.81 7.69 14.91; Ge10 3.19 7.69 14.90; Si11 8.52 7.69 14.89; Si12 10.83 7.69 14.80; Si22 3.74 5.64 13.80; Si23 7.79 5.77 13.76; Si26 3.74 9.74 13.80; Si27 7.79 9.60 13.76; H145 6.34 9.62 16.93; H146 5.70 9.99 16.82"}, "notes_on_the_results": {"doubts": ["A further relaxation, which began with an unpaired electron on each lone dangling bond, lowered the surface before the step by 0.32 eV in r²SCAN+rVV10, and the values use that form. The way to it wasn't calculated, and any other state with two such bonds may be too high by about as much.", "In at least one state a bare dimer is flat, with opposed spins, where the clean face's are buckled. ", "The products apart lie below the path's end, so the surface or the molecule has rearranged, and the desorption energy is no plain binding energy.", "The total spin changes between the surface before the step and the path's start. The crossing between the spin states wasn't calculated, and may lie higher or slow the step.", "The total spin changes between the saddle and the path's end. The crossing between the spin states wasn't calculated, and may lie higher or slow the step.", "The program warned of the electronic state or energy of the path's end (changed order)."]}, "run_times": ["relaxations with the learned potential PET-MAD and D3(BJ) (146 atoms): 77 s on 8 vCPUs (AMD EPYC).", "r²SCAN+rVV10 relaxation in our DFT code, with the learned potential PET-MAD choosing the steps, 9 runs (144 to 148 atoms): 107 to 1,101 s each on 16 vCPUs (AMD EPYC, Intel Xeon).", "r²SCAN+rVV10 single point in our DFT code, with a search for lower electronic states, 12 runs (144 to 146 atoms): 163 to 659 s each on 16 vCPUs (AMD EPYC, Intel Xeon).", "search for the step's paths with the learned potential PET-MAD and D3(BJ) (146 atoms): 1,293 s on 16 vCPUs (AMD EPYC).", "r²SCAN+rVV10 search for saddles and their ends in our DFT code, with the learned potential PET-MAD choosing the steps (146 atoms): 3,723 s on 16 vCPUs (Intel Xeon).", "r²SCAN+rVV10 relaxation of a molecule in our DFT code, with the learned potential PET-MAD choosing the steps (2 atoms): 22 s on 8 vCPUs (AMD EPYC).", "r²SCAN+rVV10 single point of a molecule in our DFT code, with a search for lower electronic states (2 atoms): 15 s on 8 vCPUs (AMD EPYC).", "rev-vdW-DF2 single point of a molecule in our DFT code, with a search for lower electronic states (2 atoms): 22 s on 8 vCPUs (AMD EPYC).", "RPBE single point of a molecule in our DFT code, with a search for lower electronic states (2 atoms): 12 s on 8 vCPUs (AMD EPYC).", "HSE06-D3(BJ) single point of a molecule in our DFT code, with a search for lower electronic states (2 atoms): 15 s on 8 vCPUs (Intel Xeon).", "rev-vdW-DF2 single point in our DFT code, with a search for lower electronic states (146 atoms): 528 s on 16 vCPUs (Intel Xeon).", "RPBE single point in our DFT code, with a search for lower electronic states (146 atoms): 123 s on 16 vCPUs (AMD EPYC).", "HSE06-D3(BJ) single point in our DFT code, with a search for lower electronic states (146 atoms): 1,329 s on 16 vCPUs (Intel Xeon).", "rev-vdW-DF2 single points on 3 structures in our DFT code, with a search for lower electronic states (146 atoms): 718 s on 16 vCPUs (AMD EPYC).", "RPBE single points on 3 structures in our DFT code, with a search for lower electronic states (146 atoms): 458 s on 16 vCPUs (Intel Xeon).", "HSE06-D3(BJ) single points on 3 structures in our DFT code, with a search for lower electronic states (146 atoms): 5,707 s on 16 vCPUs (Intel Xeon).", "r²SCAN+rVV10 force constants by finite differences in our DFT code, 4 runs (144 to 146 atoms): 874 to 3,493 s each on 16 vCPUs (AMD EPYC, Intel Xeon).", "r²SCAN+rVV10 force constants by finite differences in our DFT code (2 atoms): 44 s on 8 vCPUs (AMD EPYC)."]}